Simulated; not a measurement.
{"formula": "SrCo2Ga2", "space_group": "Fddd", "property": "magnetic ground state among collinear orders", "method": {"name": "r²SCAN", "program": "dft", "known_error": "On metals of V to Ni other than oxides and halides in our tests, it told rightly whether a magnet has a net moment or is an antiferromagnet in 82 of 96, made strong magnets' net moments 14% too large on average, and gave moments to 13 of 22 that have no magnetic order. Its competing phases and elements may have used any of our builds. Put on one zero, their energies agreed within 0.13 meV per atom in nine of ten, but about one magnetic run in fifty ended in another state."}, "notes": ["The moments are spins alone, and a site's is that within a sphere whose radius is about 0.4 of its atom's shortest bond.", "r²SCAN puts the magnetic metals Cr, Fe and Co too low in energy beside many of their compounds, so one that has been made can seem unstable, most of all where that element is among its competing phases.", "Plain r²SCAN's moments in the antiferromagnetic metals that we tested were about right where the measured ones are large, but 1 to 2 μB too high where those are about 2 μB or less. Plain r²SCAN also gives moments, small or large, to many metals that have no magnetic order."], "caution": "Some of these results are doubtful; see the notes after them.", "structure": {"origin_choice": 2, "cell": {"a": 5.693, "b": 9.903, "c": 13.29}, "sites": [["Sr", "8a", 0.125, 0.125, 0.125], ["Co", "16g", 0.125, 0.125, 0.5056], ["Ga", "16f", 0.125, 0.4479, 0.125]], "relaxed_in": "r²SCAN", "starting_structure": "a calculated one from the Alexandria database"}, "values": {"magnetic_order": "antiferromagnetic", "kind_of_order_is_decided_in_this_method": true, "net_moment_μB_per_formula_unit": 0.0, "site_moments_μB": {"Co": [1.12, -1.12]}, "list_of_orders": [{"order": "the ground state's order (spins opposed in none of the Co–Co pairs at 2.86 Å and all at 3.17 Å)", "energy_meV_per_magnetic_atom": -72}, {"order": "spins opposed in 1/4 of the Co–Co pairs at 2.86 Å and all at 3.17 Å", "energy_meV_per_magnetic_atom": -16.3}, {"order": "spins opposed in all of the Co–Co pairs at 2.86 Å and all at 3.17 Å", "energy_meV_per_magnetic_atom": -16.2}, {"order": "spins opposed in all of the Co–Co pairs at 2.86 Å and none at 3.17 Å", "energy_meV_per_magnetic_atom": -1.9}, {"order": "parallel spins (0.7 μB on Co)", "energy_meV_per_magnetic_atom": 0}]}, "ground_state": {"method": "r²SCAN", "program": "dft", "energy_above_hull_meV_per_atom": 215}, "notes_on_the_results": {"notes": ["By their coarse meshes of k-points, the list's energies can be several meV off.", "Spins are parallel out to 2.86 Å, and opposed in all of the Co–Co pairs at 3.17 Å and in all at 4.38 Å. The spins form alternating (001) layers, 3.3 Å apart.", "This is the lowest state found from 17 collinear starts. The list's distances and energies, per Co, are from rougher runs with fewer k-points, on one structure close to the final one. With the two compared states relaxed and with the full k-points, this state lies 43 meV per Co below the state without moments. The list leaves out further states, from +4.1 up."]}}